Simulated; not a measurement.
{"formula": "PdZn5", "space_group": "Cmmm", "property": "relaxed structure and formation energy", "method": {"name": "r²SCAN", "program": "dft", "known_error": "On alloys and other crystals with few anions or none in our tests, it missed measured formation enthalpies by 0.05 eV per atom and volumes by 1.5% on average. Its competing phases and elements may have used any of our builds. Put on one zero, their energies agreed within 0.13 meV per atom in nine of ten, but about one magnetic run in fifty ended in another state."}, "notes": ["A learned potential took the relaxation's first steps, and DFT finished it. No distortion of lower symmetry was looked for, except any that an order of spins or orbitals brings, so the crystal may be unstable against one.", "The hull is built from a list of measured and predicted phases of these elements, in the same method. Most of those were relaxed by a learned potential and then loosely by DFT, which in a few left the potential's cell as it was.", "In our tests the cohesive energies of 22 transition metals missed by 0.4 eV per atom on average, and a compound carries its elements' errors in proportion.", "The states at the Fermi level are averaged over about 0.1 eV.", "A label such as Zn1 counts that element's sites, in the structure's order.", "The formation energy is relative to fcc Pd (ferromagnetic in r²SCAN, unlike the real metal; the moments lower that metal by about 10 meV per Pd atom) and hcp Zn."], "caution": "Some of these results are doubtful; see the notes after them.", "values": {"formation_energy_eV_per_atom": -0.243, "energy_above_hull_meV_per_atom": 33, "cohesive_energy_eV_per_atom": 2.15, "band_gap_eV": 0.0, "states_at_fermi_level_per_eV_per_atom": 0.24, "unenhanced_sommerfeld_coefficient_mJ_per_K2_per_mol_of_atoms": 0.56, "density_g_per_cm3": 8.64, "volume_Å3_per_atom": 13.88, "magnetic_order": "none", "dimensions_of_bonding": 3, "is_polar": false, "nearest_neighbours_Å": {"Pd–Zn": 2.68, "Zn–Zn": 2.68}, "neighbours": {"Pd": "12 Zn (4 at 2.68 and 8 at 2.71 Å) [cuboctahedron]", "Zn1": "4 Pd at 2.68 Å and 8 Zn (4 at 2.70 and 4 at 2.72 Å) [cuboctahedron]", "Zn2": "10 Zn at 2.68 to 2.71 Å and 2 Pd at 2.71 Å [cuboctahedron]", "Zn3": "10 Zn (6 at 2.68, 2 at 2.69 and 2 at 2.72 Å) and 2 Pd at 2.71 Å [cuboctahedron]"}, "shortest_distances_of_other_pairs_Å": {"Pd–Pd": 3.79}, "lowest_mixture_of_other_formulas": [{"formula": "Pd2Zn11", "space_group": "I-43m", "share_of_atoms": 0.867, "formation_energy_eV_per_atom": -0.261, "structure_is_by_analogy": true}, {"formula": "PdZn3", "space_group": "I4/mmm", "share_of_atoms": 0.133, "formation_energy_eV_per_atom": -0.376, "structure_is_from": "the Materials Project"}], "energy_above_that_mixture_meV_per_atom": 33}, "structure": {"cell": {"a": 3.804, "b": 11.564, "c": 3.787}, "sites": [["Pd", "2a", 0, 0, 0], ["Zn", "2c", 0.5, 0, 0.5], ["Zn", "4i", 0, 0.3335, 0], ["Zn", "4j", 0, 0.1681, 0.5]], "relaxed_in": "r²SCAN", "before_relaxation": {"source": "a calculated one from the Alexandria database", "space_group": "Cmmm", "cell": {"a": 3.889, "b": 11.819, "c": 3.785}, "sites": [["Pd", "2a", 0, 0, 0], ["Zn", "2c", 0.5, 0, 0.5], ["Zn", "4i", 0, 0.3334, 0], ["Zn", "4j", 0, 0.1685, 0.5]]}}, "notes_on_the_results": {"notes": ["Another structure of this formula, one from Alexandria in space group P-62m, lies 9 meV per atom below the crystal. That structure has a formation energy of −0.253 eV per atom and 13.9 Å³ per atom, and is listed with 6 atoms in its primitive cell. On its own mesh of k-points, that structure's gap is zero in r²SCAN.", "No lower state came from starting with parallel or opposed spins."]}, "run_times": {"relaxation_and_ground_state": ["The learned potential PET-MAD, first guess at the structure, which DFT may not use (6 atoms): 13 s on 4 vCPUs (AMD EPYC).", "r²SCAN single point, 10 runs: from 6 s (6 atoms, 378 k-points, light settings) to 14 s (12 atoms, 200 k-points, spin-polarised, light settings) on 4 vCPUs (AMD EPYC), summing to 98 s.", "r²SCAN single point, 2 runs (12 atoms, spin-polarised, light settings): 7 s (200 k-points) and 8 s (240 k-points) on 16 vCPUs (AMD EPYC).", "r²SCAN relaxation (6 atoms, 480 k-points, 8 steps): 16 s on 4 vCPUs (AMD EPYC).", "r²SCAN relaxation (6 atoms, 972 k-points, 5 steps): 11 s on 16 vCPUs (AMD EPYC).", "r²SCAN single point with band energies (6 atoms, 540 k-points, bands at 375 k-points): 17 s on 4 vCPUs (AMD EPYC).", "Together these used 17 vCPU-minutes."]}}